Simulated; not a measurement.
{"formula": "Ge", "space_group": "Fd-3m", "property": "point defect", "of": {"defect": "K on Ge's site"}, "method": {"name": "DD-RSH-CAM supercell at one k-point, with the atoms relaxed from where r²SCAN left them after a search in PBEsol, and corrected for its size, with r²SCAN's changes of energy in a larger supercell of 128 atoms", "program": "VASP 6.6.1, with our DFT code for the band gap and the permittivities, and pydefect 0.10.1 for the correction", "known_error": "This sort of defect wasn't checked systematically, but donors' levels deeper than 0.1 eV were 0.4 eV from measured ones on average, and anion vacancies' 0.2 eV; those tests had no larger supercell and no relaxation in the hybrid. This method failed a later check on impurities in Ge, which was that check's only host with a gap under 1 eV. It missed 3 of 7 measured levels, and we allowed at most a fifth. With each missed one put at a band edge, it was off by 30% of the gap on average, and a guess of mid-gap by 38%. That leaves out 23 more, which it hadn't settled or hadn't been run for."}, "notes": ["Only the nearest neighbours are listed, so longer bonds may be left out.", "A shallow level's depth isn't the hybrid's own, since the model takes its mass and permittivity from the study in r²SCAN."], "caution": "Some of these results are doubtful; see the notes after them.", "structure": {"origin_choice": 2, "cell": {"a": 5.673}, "sites": [["Ge", "8a", 0.125, 0.125, 0.125]], "relaxed_in": "r²SCAN", "starting_structure": "a measured one from the Crystallography Open Database"}, "values": {"host_band_gap_eV": 0.69, "stable_charges": [0, -1], "further_charges_may_be_stable": true, "transition_levels": [{"charges": "0/-1", "above_valence_band_eV": 0.01, "below_conduction_band_eV": 0.68, "kind": "shallow acceptor"}]}, "ground_state": {"method": "r²SCAN", "program": "our DFT code", "energy_above_hull_meV_per_atom": 0, "magnetic_order": "none"}, "notes_on_the_results": {"notes": ["Charges from −1 to −3 were calculated, in a supercell of 54 atoms whose images lie 12.0 Å apart. There, at one mean-value k-point, away from Γ, VASP relaxed ten defect structures with PBEsol, and then, with r²SCAN, the best at each charge that the defect held. A relaxation stops, often at its first step in the second functional, once it is predicted to gain under 4 meV more in the first or 8 meV in the second, and that gain is counted. One that runs out of steps may have up to 50 meV left. The size correction (after Kumagai and Oba) uses a static permittivity of 17.5. Across a direct gap of only 0.37 eV that permittivity may be too large, and so the correction too small.", "VASP then relaxed the perfect cell and three of the defect's structures in DD-RSH-CAM, on the same lattice. The perfect cell's atoms hardly moved. The valence-band top is the perfect cell's highest level, moved by r²SCAN's step from its k-point to the true top, and the gap of 0.7 eV is DD-RSH-CAM's by our DFT code. DD-RSH-CAM's share of exact exchange falls from 100% at short range to 6% at long range, which is the inverse of the crystal's electronic permittivity, and is half way between at 0.4 Å.", "With r²SCAN, VASP also relaxed the states that are stable or nearly so in a larger supercell, of 128 atoms whose images lie 16.0 Å apart, and corrected them likewise. That changed their energies by +0.49 eV at −1, +0.28 eV at −2 and +0.17 eV at −3. DD-RSH-CAM wasn't run in that cell, and its energies at those charges are given the same changes. A still larger cell might move a level by up to as much again, either way.", "As the Fermi level rises through the gap, the defect's charge goes from 0 to −1. (0/−1) is shallow: no supercell had that charge, and a hydrogen-like model with a calculated band mass of 0.27 free-electron masses binds it by roughly 0.012 eV. No positive state was found to be stable in the gap.", "Counting from the valence-band top, the study from r²SCAN's energies, in HSE06's gap of 0.8 eV, has (0/−1) shallow, about 0.012 eV from the valence-band top by a hydrogen-like model; (−1/−2) at 0.68 eV. That puts (−1/−2) 0.08 eV below HSE06's conduction-band bottom.", "At a charge of −1, it has 9 Ge at 2.81 to 3.42 Å, where Ge had 4 Ge at 2.46 Å, and lies 1.5 Å off the site, and one Ge atom has moved 1.3 Å away from the defect's site.", "At a charge of −3 it can rearrange, but the best such structure that was found misses being stable by 0.19 eV where it comes nearest: it has 7 Ge at 2.85 to 3.28 Å, where Ge had 4 Ge at 2.46 Å, and lies 1.3 Å off the site, and one Ge atom has moved 1.7 Å away from the defect's site.", "The defect's own relaxation in DD-RSH-CAM gained 0.01 eV at −1, 0.02 eV at −2 and 0.03 eV at −3.", "No run was made at a charge of 0, so a deeper state there isn't ruled out. No run was made at a positive charge, since the search stops where PBEsol shows no level of the defect's own for more holes, so such a state isn't ruled out.", "The functionals r²SCAN, HSE06 and DD-RSH-CAM agree that this defect can turn negative (an acceptor level), but not on its charges: in r²SCAN it is stable at a charge of 0, −1 and −2; in HSE06 and DD-RSH-CAM at 0 and −1. A level counts here however deep it is, and needn't dope the crystal. Further charges may be stable in each. The one level that can be compared is (0/−1): r²SCAN, HSE06 and DD-RSH-CAM make it shallow by the same hydrogen-like model, and differ by under 1% of the gap. These results aren't independent: each hybrid starts from r²SCAN's structures and spins and tries no other charge, and r²SCAN takes HSE06's band edges.", "Across a series of dopants on Ge's site in this crystal, r²SCAN, HSE06 and DD-RSH-CAM mostly agree on the trend of the levels that all three give as values. Among 17 dopants, 51 pairs of those levels have the same charges and lie at least 5% of the gap apart in some functional, and all three put 48 of these pairs in the same order. That leaves out any level that one of them doesn't settle, on which they may agree less. On whether a dopant can turn positive, negative, both or neither anywhere in the gap, they agree for 21 of the 24 whose stable charges all three give.", "The remaining notes are on the crystal's structure and ground state.", "In r²SCAN, a gap as narrow as this crystal's is often half the real one, or less."]}, "run_times": {"this_property": ["Our DFT code, r²SCAN DFPT permittivity and Born charges with their ground state (2 atoms, 9×9×9 k-mesh, further k-points of its own for the field's response): 17 s on 4 vCPUs (Intel Xeon).", "Our DFT code, RPA@r²SCAN dielectric matrix at one q-point with its ground state (2 atoms, 2×2×2 k-mesh, 410 empty bands, 150 eV screening cutoff): 4 s on 4 vCPUs (Intel Xeon).", "Our DFT code, DD-RSH-CAM single point (2 atoms, 7×7×7 k-mesh): 5 s on 16 vCPUs (AMD EPYC).", "Our DFT code, DD-RSH-CAM's screened stand-in single point with band energies (2 atoms, 7×7×7 k-mesh, bands at 3 k-points): 13 s on 16 vCPUs (AMD EPYC).", "Our DFT code, r²SCAN single point (2 atoms, 6×6×6 k-mesh): 4 s on 4 vCPUs (Intel Xeon).", "Our DFT code, HSE06 single point with band energies (2 atoms, 7×7×7 k-mesh, bands at 3 k-points): 10 s on 16 vCPUs (AMD EPYC).", "Our DFT code, r²SCAN single point with band energies (2 atoms, 7×7×7 k-mesh, bands at 4 k-points): 5 s on 4 vCPUs (Intel Xeon).", "Our DFT code, r²SCAN DFPT Γ-point phonons, permittivity and Born charges with their ground state (2 atoms, 9×9×9 k-mesh, further k-points of its own for the field's response): 20 s on 4 vCPUs (Intel Xeon).", "pydefect, finite-size charge corrections, 19 runs: 2 to 3 s each on 4 vCPUs (AMD EPYC), summing to 51 s.", "Its runs, timed or not, include those on the perfect crystal, and the semilocal search for the defect's structures."]}}